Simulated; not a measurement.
{"formula": "C6H16Cl4N2Pb", "space_group": "P2_1/c", "property": "refractive index and optical absorption", "method": {"name": "r²SCAN with spin–orbit coupling, by independent particles, with the shift that would give HSE06's gap without the coupling, and without excitons, local fields or phonons", "program": "dft", "known_error": "In our tests it missed 15 measured gaps of compounds of Tl, Pb or Bi by 0.4 eV on average, mostly too low, and eight refractive indices were 4% too high."}, "notes": ["Each transition is smeared by 0.1 eV, which limits how well an onset is placed.", "Local fields would lower the index and the absorption most for light polarised perpendicular to its layers. In our tests on four layered semiconductors, that index less the one within the layers was 0.2 to 0.6 too high, so a large birefringence may be half the real one, and a small one many times too small or of the wrong sign.", "If this is a halide perovskite, its gap with the coupling is far too narrow: in our tests by 0.5 eV with germanium, and in static cubic cells by 1.1 to 2.1 with tin and 1.5 with lead.", "The remaining notes are on the crystal's structure and ground state.", "Another structure of this formula may hold other molecules, as an isomer does, and then isn't a form of the same compound.", "Without spin–orbit coupling, the gap in r²SCAN+rVV10 of a halide of Tl or Pb is typically about 10% too narrow.", "With spin–orbit coupling a gap in r²SCAN+rVV10 is usually too narrow, so it needn't be nearer the real one than the gap without."], "values": {"refractive_index_at_long_wavelengths": 1.76, "electronic_permittivity": 3.08, "refractive_index_at_589_nm": 1.81, "refractive_index_at_589_nm_by_polarisation": {"perpendicular to the bc plane": 1.78, "along b": 1.81, "along c": 1.84}, "birefringence_at_long_wavelengths": 0.043, "birefringence_at_589_nm": 0.06, "abbe_number": 17, "onset_of_direct_absorption_at_1_per_μm_eV": 3.07, "onset_above_band_gap_eV": 0.0, "onset_of_direct_absorption_at_10_per_μm_eV": 4.1, "direct_absorption_at_589_nm_per_μm": 0, "efficiency_of_an_ideal_solar_cell_0.5_μm_thick_by_direct_absorption_percent": 3.1}, "structure": {"cell": {"a": 12.138, "b": 7.413, "c": 8.038, "beta": 110.24}, "sites": [["N", "4e", 0.2145, 0.0073, 0.5352], ["H", "4e", 0.1414, 0.5495, 0.0513], ["H", "4e", 0.2041, 0.4837, 0.9023], ["H", "4e", 0.2211, 0.1391, 0.5822], ["H", "4e", 0.3131, 0.7362, 0.0892], ["H", "4e", 0.3466, 0.0551, 0.8792], ["H", "4e", 0.4227, 0.6613, 0.4092], ["H", "4e", 0.4307, 0.1425, 0.6457], ["H", "4e", 0.489, 0.0707, 0.3239], ["Pb", "2a", 0, 0, 0], ["C", "4e", 0.3203, 0.5966, 0.1312], ["C", "4e", 0.3831, 0.5507, 0.3209], ["C", "4e", 0.4347, 0.001, 0.6816], ["Cl", "4e", 0.0467, 0.6824, 0.2158], ["Cl", "4e", 0.2444, 0.0859, 0.1642]], "relaxed_in": "r²SCAN+rVV10", "starting_structure": "a measured one from the Crystallography Open Database"}, "ground_state": {"method": "r²SCAN+rVV10", "program": "dft", "energy_above_hull_meV_per_atom": 142, "magnetic_order": "none"}, "notes_on_the_results": {"notes": ["Every transition is moved up by 0.44 eV, which without the coupling would make the least direct gap 3.87 eV, as in HSE06. The coupling narrows r²SCAN's least direct gap by 0.79 eV, to 2.63 eV, which the shift makes 3.07 eV. It narrows r²SCAN's band gap by 0.80 eV, and the same change turns the 3.87 eV in HSE06 into 3.07 eV.", "Some polarisation reaches 1 per μm at 3.07 eV, and at 3.31 eV all of them do, a spread of 0.23 eV. The first polarisation lies along b and the last perpendicular to the bc plane, 90° apart. In between, the strongest absorption falls back to 1.8 per μm, at 3.18 eV.", "Up to 10 eV, the mean ε₂, smoothed, has peaks of 0.53 at 3.3 eV, 1.1 at 4.2 eV, 2.0 at 5.5 eV and 2.0 at 7.1 eV.", "Sunlight (AM1.5G) offers 1.5 mA/cm² above the band gap of 3.07 eV, of which a film 500 nm thick on a mirror, with no reflection at its front, absorbs 1.2. With only the radiative loss of a perfect absorber with that gap, a film's efficiency would be 3.1%.", "Without the coupling, by the same functional and shift, absorption would reach 1 per μm at 3.87 eV, which is at its band gap of 3.87 eV; the spread between polarisations would be 1.02 eV; the index at 589 nm would be 1.78; the Abbe number would be 25.5; a film's efficiency would be 0.1%.", "The remaining notes are on the crystal's structure and ground state.", "Another structure of this formula, in space group P2_12_12_1, lies 61 meV per atom below the crystal."]}, "run_times": {"this_property": ["r²SCAN single point, 2 runs (58 atoms): 8 s (12 k-points) and 21 s (75 k-points) on 16 vCPUs (AMD EPYC).", "r²SCAN single point with band energies, 2 runs (58 atoms, 12 k-points): 13 s (bands at 10 k-points) and 15 s (bands at 45 k-points) on 16 vCPUs (AMD EPYC).", "HSE06 single point with band energies (58 atoms, 12 k-points, bands at 3 k-points): 30 s on 32 vCPUs (AMD EPYC).", "r²SCAN+SOC single point with band energies (58 atoms, 12 k-points, with a search for the band edges over many further k-points): 30 s on 16 vCPUs (AMD EPYC).", "r²SCAN+SOC single point with independent-particle optics (58 atoms, 36 k-points, 288-point k-mesh for the optics, 308 empty bands): 60 min on 32 vCPUs (AMD EPYC).", "r²SCAN single point with independent-particle optics, 2 runs (58 atoms, 154 empty bands): 3.7 min (36 k-points, 288-point k-mesh for the optics) and 8.6 min (24 k-points) on 16 vCPUs (AMD EPYC).", "Together these used 36 vCPU-hours."]}}